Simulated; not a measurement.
{"formula": "Zr2Fe", "space_group": "I4/mcm", "property": "relaxed structure and formation energy", "method": {"name": "r²SCAN", "program": "dft", "known_error": "On magnetic metals in our tests, it missed measured formation enthalpies by 0.08 eV per atom and volumes by 2% on average."}, "notes": ["A learned potential took the relaxation's first steps, and DFT finished it. No distortion of lower symmetry was looked for, except any that an order of spins or orbitals brings, so the crystal may be unstable against one.", "The hull is built from a list of measured and predicted phases of these elements, in the same method. Most of those were relaxed by a learned potential and then loosely by DFT, which in a few left the potential's cell as it was.", "In our tests the cohesive energies of 22 transition metals missed by 0.4 eV per atom on average, and a compound carries its elements' errors in proportion.", "The states at the Fermi level are averaged over about 0.1 eV.", "The formation energy is relative to ω-Zr (lower in r²SCAN than its usual form) and ferromagnetic bcc Fe.", "r²SCAN puts the magnetic metals Cr, Fe and Co too low in energy beside many of their compounds, so one that has been made can seem unstable, most of all where that element is among its competing phases. In our tests, the formation energies of CoSb, Co₂P, Zr₂Co, HfCo₂, FeGe, FeSi and Cr₃Si lay about 0.1 to 0.2 eV per atom above measured ones, but those of Pt's alloys with Cr or Fe (CrPt₃, FePt, FePt₃ and Fe₃Pt) lay about as far below.", "r²SCAN can give a metal moments that are too large, or that the real one lacks, and can choose the wrong order."], "caution": "Some of these results are doubtful; see the notes after them.", "values": {"formation_energy_eV_per_atom": 0.012, "energy_above_hull_meV_per_atom": 112, "cohesive_energy_eV_per_atom": 5.34, "band_gap_eV": 0.0, "states_at_fermi_level_per_eV_per_atom": 1.25, "unenhanced_sommerfeld_coefficient_mJ_per_K2_per_mol_of_atoms": 2.94, "density_g_per_cm3": 6.94, "volume_Å3_per_atom": 19.01, "magnetic_order": "ferromagnetic", "kind_of_order_is_decided_in_this_method": true, "net_moment_μB_per_formula_unit": 1.55, "dimensions_of_bonding": 3, "is_polar": false, "nearest_neighbours_Å": {"Fe–Fe": 2.6, "Zr–Fe": 2.8}, "neighbours": {"Zr": "4 Fe at 2.80 Å and 11 Zr at 3.06 to 3.50 Å", "Fe": "2 Fe at 2.60 Å and 8 Zr at 2.80 Å"}, "lowest_mixture_of_other_formulas": [{"formula": "ZrFe2", "space_group": "Fd-3m", "share_of_atoms": 0.5, "formation_energy_eV_per_atom": -0.199, "structure_is_from": "the Materials Project"}, {"formula": "Zr", "share_of_atoms": 0.5}], "energy_above_that_mixture_meV_per_atom": 112}, "measured": ["Measured at an unlisted temperature: a = 6.385 Å and c = 5.596 Å (Havinga et al., Journal of the Less-Common Metals 27, 169, 1972; COD 1523794). The relaxed volume is the same. In the measured cell, the relaxed fractional coordinates put every atom within 0.08 Å of its measured place.", "The measured Debye temperature is 261 K, from the low-temperature heat capacity, on a polycrystal (Shimada et al., arXiv:2405.04184, 2024).", "The measured superconducting critical temperature is 0.17 K (quoted by Watanabe et al., arXiv:2406.18291, 2024).", "Measured: band gap 0 eV (C16, a metal, no gap).", "Measured: volume 19.01 Å³/atom (diffraction)."], "structure": {"cell": {"a": 6.626, "c": 5.196}, "sites": [["Zr", "8h", 0.1642, 0.6642, 0], ["Fe", "4a", 0, 0, 0.25]], "relaxed_in": "r²SCAN", "before_relaxation": {"source": "a measured one from the Crystallography Open Database", "space_group": "I4/mcm", "cell": {"a": 6.385, "c": 5.596}, "sites": [["Zr", "8h", 0.1728, 0.6728, 0], ["Fe", "4a", 0, 0, 0.25]]}}, "notes_on_the_results": {"notes": ["Its cell's c ends 7% shorter than in the measured structure from which it began, which is beyond the usual error.", "Another structure of this formula, one from the Materials Project in space group Fd-3m, lies 2 meV per atom above the crystal, which counts as a tie, and has nearly the same volume."]}, "run_times": {"relaxation_and_ground_state": ["r²SCAN single point, 20 runs: from 3 s (6 atoms, 360 k-points, light settings) to 71 s (6 atoms, 768 k-points, spin-polarised) on 4 vCPUs (AMD EPYC), summing to 5.3 min.", "r²SCAN single point, 8 runs (spin-polarised): from 11 s (12 atoms, 384 k-points) to 92 s (24 atoms, 192 k-points) on 16 vCPUs (AMD EPYC), summing to 3.4 min.", "r²SCAN relaxation, 6 runs (spin-polarised): from 10 s (6 atoms, 7×7×7 k-mesh, 2 steps) to 3.1 min (12 atoms, 180 k-points, 17 steps) on 16 vCPUs, summing to 8.7 min.", "r²SCAN single point with band energies (6 atoms, 768 k-points, bands at 216 k-points, spin-polarised): 12 s on 16 vCPUs (AMD EPYC).", "Together these used 3.6 vCPU-hours."]}}